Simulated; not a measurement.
{"formula": "InGaIrO6", "space_group": "P-31c", "property": "Bader charges", "method": {"name": "r²SCAN, with Bader's analysis of the density", "program": "our DFT code", "known_error": "In our tests on over 100 crystals, our DFT code's and VASP's mean charges of an element differed by 0.01 e in the median, and by about 0.3 e at most, in perchlorates, where our DFT code's match a calculation with all the electrons."}, "notes": ["A Bader charge is not an oxidation state: in a salt it's usually smaller, and in an alloy it also counts how the atoms share the space.", "Our own script averages the atoms' charges, and gives any maximum of the density on a bond between two like atoms of a non-metal or metalloid to those atoms.", "The values leave out spin–orbit coupling.", "The remaining notes are on the crystal's structure and ground state.", "The magnetic orders were compared without spin–orbit coupling, which is strong on Ir, and can change which is lowest.", "r²SCAN can choose the wrong magnetic order, or give one to a crystal that really has none."], "caution": "The crystal's structure or ground state is in some doubt; see the notes after the results.", "values": {"mean_charges_e": {"In": 2.05, "Ga": 2.02, "Ir": 2.29, "O": -1.06}, "mean_basin_volumes_Å3": {"In": 11.9, "Ga": 6.8, "Ir": 10.5, "O": 12.1}}, "structure": {"cell": {"a": 5.084, "c": 9.082}, "sites": [["In", "2b", 0, 0, 0], ["Ga", "2c", "1/3", "2/3", 0.25], ["Ir", "2d", "2/3", "1/3", 0.25], ["O", "12i", 0.0061, 0.359, 0.6349]], "relaxed_in": "r²SCAN", "starting_structure": "a calculated one from the Alexandria database"}, "ground_state": {"method": "r²SCAN", "program": "our DFT code", "energy_above_hull_meV_per_atom": 49, "magnetic_order": "antiferromagnetic", "kind_of_order_is_decided_in_this_method": false}, "notes_on_the_results": {"notes": ["The remaining notes are on the crystal's structure and ground state.", "The magnetic order is undecided, since the states that were compared may fill their orbitals differently.", "Without a U, the gap in r²SCAN of a compound with moments on an open d shell can be several times too narrow."]}, "run_times": {"this_property": ["Our DFT code, r²SCAN single point with Bader charges (36 atoms, 90 k-points, spin-polarised): 48 s on 16 vCPUs (AMD EPYC)."]}}